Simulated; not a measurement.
{"formula": "ScN", "space_group": "Fm-3m", "property": "point defect", "of": {"defect": "C on N's site"}, "method": {"name": "r²SCAN supercell at one k-point, searched from several starting structures in PBEsol, corrected for its size, and set against HSE06's band edges, with the energies of the states that are stable or nearly so from a larger supercell of 128 atoms", "program": "VASP 6.6.1, with our DFT code for the band edges and the permittivity, and pydefect 0.10.1 for the correction", "known_error": "Twenty-four acceptors' levels were 0.26 eV from measured ones on average, and mostly too deep; formation energies were 0.5 eV off for Schottky and Frenkel pairs, nearly all in halides, and a like calculation of neutral oxygen vacancies was 0.8 eV off; those tests had no larger supercell, with which 21 acceptors' error fell from 0.22 to 0.16 eV."}, "notes": ["Charges from +1 to −1 were calculated, in a supercell of 54 atoms whose images lie 9.5 Å apart. There, at one mean-value k-point, away from Γ, VASP relaxed eight defect structures with PBEsol, and then, with r²SCAN, the best at each charge that the defect held. A relaxation stops, often at its first step in the second functional, once it is predicted to gain under 4 meV more in the first or 8 meV in the second, and that gain is counted. One that runs out of steps may have up to 50 meV left. The size correction (after Kumagai and Oba) uses a static permittivity of 50.", "N₂ is taken as no richer than at 1000 K and 1 bar, and all else is at 0 K.", "Only the nearest neighbours are listed, so longer bonds may be left out."], "caution": "The crystal's structure or ground state is in some doubt; see the notes after the results.", "values": {"host_band_gap_eV": 0.92, "stable_charges": [0, -1], "transition_levels": [{"charges": "0/-1", "above_valence_band_eV": 0.0, "below_conduction_band_eV": 0.92, "kind": "shallow acceptor"}], "formation_energy_with_fermi_level_at_valence_band_top_eV": {"0": 1.48, "-1": 1.48}, "formation_energy_with_fermi_level_in_mid_gap_eV": 1.02, "growth_for_these_energies": {"favours_the_defect": "most", "chemical_potentials_from_elements_at_0_K_eV": {"C": -0.3, "N": -3.46}, "in_equilibrium_with": ["solid Sc₄C₃ from the Materials Project", "solid Sc₁₅C₁₉ from the Materials Project"]}}, "structure": {"cell": {"a": 4.498}, "sites": [["Sc", "4a", 0, 0, 0], ["N", "4b", 0.5, 0.5, 0.5]], "relaxed_in": "r²SCAN", "starting_structure": "a measured one from the Crystallography Open Database"}, "ground_state": {"method": "r²SCAN", "program": "our DFT code", "energy_above_hull_meV_per_atom": 0, "magnetic_order": "none"}, "notes_on_the_results": {"notes": ["Aligned by the mean electrostatic potential, HSE06's valence-band top lies 0.38 eV below r²SCAN's, and its conduction-band bottom 0.22 eV above r²SCAN's, whose gap is 0.32 eV with the supercell's settings. Unless it is said below, a deep level stays put while those edges move, so its depth changes by that edge's shift.", "With r²SCAN, VASP also relaxed the states that are stable or nearly so in a larger supercell, of 128 atoms whose images lie 12.7 Å apart, and corrected them likewise. That changed their energies by −0.05 eV at 0 and 0.00 eV at −1. The results include those changes, while the structures and any other state's energy are the first cell's. Counting from the valence-band top, the first cell alone gave (0/−1) shallow, under 0.01 eV from the valence-band top by a hydrogen-like model.", "The level (0/−1) is shallow: no deeper state of its hole was found by a search that began in PBEsol, and a hydrogen-like model with a calculated band mass of 0.53 free-electron masses binds it by under 0.01 eV.", "At a charge of −1, it has 6 Sc at 2.25 Å, where N had 6 Sc at 2.25 Å.", "The remaining notes are on the crystal's structure and ground state.", "In r²SCAN, a gap as narrow as this crystal's is often half the real one, or less."]}, "run_times": {"this_property": ["Our DFT code, r²SCAN single point (2 atoms, 7×7×7 k-mesh): 4 s on 4 vCPUs (AMD EPYC).", "Our DFT code, HSE06 single point with band energies (2 atoms, 9×9×9 k-mesh, bands at 1 k-point): 7 s on 16 vCPUs (AMD EPYC).", "Our DFT code, r²SCAN single point with band energies (2 atoms, 9×9×9 k-mesh, bands at 4 k-points): 3 s on 4 vCPUs (AMD EPYC).", "Our DFT code, r²SCAN DFPT Γ-point phonons, permittivity and Born charges with their ground state (2 atoms, 10×10×10 k-mesh, 14×14×14 k-mesh for the density and further k-points of its own for the field's response): 13 s on 4 vCPUs (AMD EPYC).", "pydefect, finite-size charge corrections, 8 runs: 2 to 3 s each on 4 vCPUs (AMD EPYC), summing to 18 s.", "Its runs, timed or not, include those on the perfect crystal, and any on an element, but not those behind its hull of competing phases."]}}